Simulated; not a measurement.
{"material": "amorphous Mg₀.₆Zr₀.₄O₁.₄ on Ge₇Sn", "family": "amorphous insulators on silicon, germanium and other cubic channels", "design": {"channel": "Ge7Sn", "host": "Mg", "guest": "Zr", "share": 0.4, "nitrogen": 0}, "what": "one cell of amorphous Mg₀.₆Zr₀.₄O₁.₄", "formula": "Mg28Zr19O66", "method": "Quenched from the melt with the learned potential PET-MAD, which also gave the vibrations, and relaxed with its cell in r²SCAN (our DFT code). The gap with vibrations is from one snapshot, so its difference from the gap at rest is noisy. A gap is at Γ. It passes over one filled level for every 20 anions, and up to as many empty ones that are spread over fewer than ten atoms. The optical permittivity is from r²SCAN in VASP.", "check_against_measurements": {"summary": "This method failed its check, against internal photoemission from one group on 12 channels and photoemission from seven groups on silicon. Between channels, a change in the insulator's conduction edge over the channel's valence edge was 0.68 eV off (root mean square), where 0.5 was allowed and predicting no change gives 0.70. A change of insulator was 0.69 eV off for electrons, against 0.64, and 0.87 for holes, against 0.92. Without silica, both were about twice as far off as predicting no change. Against internal photoemission, the conduction edges of insulators other than silica lay 0.5 eV too low on silicon, on average, and 0.5 eV too high on germanium. Barriers for holes were 0.7 eV too high on average, and Al₂O₃'s and HfO₂'s on silicon 0.9 to 2.3 eV too high. Nine of the alloy channels weren't compared, SiGe among them. The channel's gap, which the barrier for electrons subtracts, is unchecked, as are the density, the permittivity and the bonds.", "properties": {}}, "caveats": ["By our own rule, a cell is partly crystallised if its cations' strongest Bragg peak is over half a perfect crystal's. Glassy ones have 0.15 to 0.4 of it, and some lie between.", "The hybrid's gaps of these glasses can miss those of real films by about 2 eV either way. Silica's is 9.9 eV against a measured 8.9 (Afanas'ev and Stesmans, 2000)."], "quench_ps": 13.8, "partly_crystallised": false, "density_g_cm3": 4.091, "optical_permittivity_zz": 3.542, "gap_ev": {"r2scan": 4.231, "hse06": 5.271, "dielectric_dependent_pbe0": 6.322, "dielectric_dependent_pbe0_with_vibrations": 6.078}, "cations": {"Mg": {"anions_around": 5.0, "median_bond_angstrom": 2.045}, "Zr": {"anions_around": 6.105, "median_bond_angstrom": 2.119}}, "largest_force_left_ev_angstrom": 0.038, "structure_from_learned_potential": {"lattice_angstrom": [[11.213, 0.0, 0.0], [0.0, 11.213, 0.0], [0.0, 0.0, 11.213]], "sites_fractional": [["O", 0.4115, 0.8541, 0.4274], ["O", 0.9096, 0.2391, 0.702], ["O", 0.006, 0.0156, 0.5297], ["O", 0.5504, 0.3347, 0.3506], ["Mg", 0.6817, 0.5302, 0.6767], ["Mg", 0.8366, 0.6059, 0.8946], ["Mg", 0.2218, 0.9361, 0.0903], ["Mg", 0.3914, 0.4562, 0.5322], ["O", 0.9065, 0.0515, 0.3135], ["Zr", 0.6948, 0.7433, 0.155], ["O", 0.1824, 0.8654, 0.649], ["Mg", 0.7869, 0.0085, 0.8213], ["Zr", 0.2964, 0.0193, 0.8375], ["O", 0.5594, 0.3384, 0.8738], ["O", 0.9979, 0.4995, 0.2515], ["Zr", 0.0832, 0.0693, 0.368], ["Mg", 0.3433, 0.8496, 0.5949], ["O", 0.2034, 0.3392, 0.2062], ["O", 0.7646, 0.1646, 0.8864], ["Mg", 0.2088, 0.2744, 0.8276], ["O", 0.5042, 0.5296, 0.1727], ["Mg", 0.8916, 0.3258, 0.5538], ["O", 0.0504, 0.6898, 0.4149], ["Mg", 0.1305, 0.7545, 0.2708], ["O", 0.4271, 0.3243, 0.0894], ["O", 0.5922, 0.8179, 0.5752], ["Mg", 0.7687, 0.1988, 0.0498], ["Zr", 0.5838, 0.473, 0.986], ["O", 0.6085, 0.1894, 0.6853], ["O", 0.1414, 0.0743, 0.1807], ["O", 0.1612, 0.9009, 0.364], ["O", 0.957, 0.7696, 0.6389], ["O", 0.718, 0.1574, 0.2166], ["Mg", 0.4903, 0.6649, 0.5743], ["O", 0.7704, 0.9755, 0.6446], ["O", 0.6248, 0.9371, 0.8175], ["O", 0.9649, 0.5157, 0.0076], ["O", 0.7704, 0.6192, 0.5253], ["O", 0.5877, 0.0503, 0.4721], ["Mg", 0.8343, 0.0284, 0.4853], ["Zr", 0.0724, 0.8081, 0.773], ["Zr", 0.5498, 0.7721, 0.8454], ["O", 0.1729, 0.1264, 0.731], ["Zr", 0.4893, 0.9546, 0.0683], ["O", 0.9518, 0.9546, 0.8233], ["O", 0.1527, 0.9286, 0.9198], ["O", 0.5815, 0.7968, 0.0258], ["O", 0.6858, 0.3673, 0.1046], ["Zr", 0.5821, 0.0176, 0.655], ["O", 0.6287, 0.9259, 0.2131], ["Zr", 0.8505, 0.2374, 0.3119], ["Mg", 0.0068, 0.0899, 0.6954], ["Zr", 0.7469, 0.293, 0.7697], ["O", 0.0188, 0.2424, 0.383], ["O", 0.0013, 0.4553, 0.4944], ["O", 0.2492, 0.1203, 0.441], ["O", 0.7889, 0.4113, 0.3363], ["Mg", 0.1995, 0.5894, 0.4501], ["Mg", 0.6192, 0.2565, 0.5132], ["O", 0.5012, 0.5104, 0.6716], ["Zr", 0.5484, 0.2324, 0.1994], ["Mg", 0.4576, 0.3274, 0.7276], ["O", 0.571, 0.1162, 0.0491], ["Mg", 0.3035, 0.1456, 0.6082], ["O", 0.7789, 0.6095, 0.2571], ["O", 0.4249, 0.7478, 0.719], ["O", 0.1426, 0.255, 0.9853], ["Zr", 0.3177, 0.4824, 0.1946], ["O", 0.4123, 0.8905, 0.9101], ["O", 0.3033, 0.6134, 0.5842], ["O", 0.9173, 0.2939, 0.1296], ["Mg", 0.0267, 0.1618, 0.0744], ["Mg", 0.0939, 0.4009, 0.071], ["O", 0.3659, 0.8879, 0.1855], ["O", 0.7868, 0.1987, 0.4713], ["Mg", 0.1038, 0.3844, 0.3492], ["O", 0.3699, 0.1877, 0.8131], ["O", 0.5824, 0.7192, 0.2984], ["O", 0.3375, 0.0708, 0.0157], ["O", 0.4064, 0.1416, 0.2593], ["Mg", 0.0998, 0.6442, 0.9955], ["Mg", 0.7945, 0.9934, 0.1965], ["Zr", 0.5995, 0.8867, 0.3981], ["Mg", 0.4646, 0.2132, 0.9512], ["Mg", 0.0665, 0.8455, 0.5116], ["Mg", 0.3273, 0.988, 0.3385], ["O", 0.7256, 0.3795, 0.6043], ["O", 0.7766, 0.8625, 0.433], ["O", 0.8943, 0.05, 0.055], ["Zr", 0.9716, 0.8915, 0.0093], ["Mg", 0.2675, 0.1983, 0.1219], ["O", 0.7455, 0.4647, 0.8399], ["O", 0.1014, 0.7989, 0.1067], ["Mg", 0.3503, 0.2584, 0.3922], ["O", 0.2713, 0.4283, 0.4003], ["O", 0.9572, 0.7364, 0.9126], ["O", 0.5009, 0.5589, 0.4386], ["O", 0.1795, 0.6687, 0.8332], ["Mg", 0.4064, 0.7421, 0.2882], ["Zr", 0.6151, 0.5141, 0.321], ["O", 0.4764, 0.5995, 0.9029], ["O", 0.2938, 0.4138, 0.7661], ["O", 0.2187, 0.5308, 0.062], ["Zr", 0.8503, 0.4739, 0.1398], ["O", 0.4157, 0.2804, 0.5577], ["O", 0.3961, 0.001, 0.6691], ["Zr", 0.3317, 0.5849, 0.7702], ["Zr", 0.9089, 0.573, 0.4062], ["Zr", 0.7776, 0.7852, 0.6071], ["O", 0.2683, 0.6405, 0.2859], ["O", 0.8435, 0.8345, 0.1297], ["O", 0.7253, 0.5968, 0.0355], ["O", 0.7097, 0.6967, 0.7636]]}, "structure_after_r2scan": {"lattice_angstrom": [[10.954, 0.183, 0.314], [0.183, 11.222, -0.125], [0.314, -0.125, 11.47]], "sites_fractional": [["O", 0.4061, 0.876, 0.4219], ["O", 0.9173, 0.237, 0.6895], ["O", 0.0017, 0.0136, 0.5297], ["O", 0.5381, 0.3511, 0.3515], ["Mg", 0.6583, 0.5153, 0.7171], ["Mg", 0.8576, 0.5819, 0.9097], ["Mg", 0.2312, 0.9323, 0.0929], ["Mg", 0.3876, 0.46, 0.528], ["O", 0.9108, 0.0528, 0.3145], ["Zr", 0.698, 0.7428, 0.1486], ["O", 0.1705, 0.8472, 0.6341], ["Mg", 0.7825, 0.9932, 0.8144], ["Zr", 0.2941, 0.0325, 0.854], ["O", 0.5636, 0.3452, 0.8687], ["O", 0.0017, 0.4886, 0.2467], ["Zr", 0.0842, 0.0714, 0.372], ["Mg", 0.3467, 0.8523, 0.5931], ["O", 0.215, 0.3406, 0.2112], ["O", 0.7794, 0.1535, 0.8781], ["Mg", 0.2043, 0.2771, 0.8376], ["O", 0.5135, 0.5377, 0.1816], ["Mg", 0.8953, 0.3274, 0.5483], ["O", 0.0386, 0.6946, 0.401], ["Mg", 0.1291, 0.7546, 0.2615], ["O", 0.4452, 0.339, 0.0867], ["O", 0.5773, 0.8351, 0.5641], ["Mg", 0.7747, 0.1826, 0.0444], ["Zr", 0.5823, 0.4715, 0.9955], ["O", 0.6118, 0.1869, 0.6909], ["O", 0.1595, 0.0774, 0.1949], ["O", 0.1593, 0.9001, 0.3551], ["O", 0.9404, 0.745, 0.6226], ["O", 0.7205, 0.158, 0.2223], ["Mg", 0.5303, 0.6621, 0.5901], ["O", 0.7666, 0.9644, 0.6425], ["O", 0.6095, 0.9385, 0.8172], ["O", 0.977, 0.5059, 0.0121], ["O", 0.7374, 0.6247, 0.482], ["O", 0.5885, 0.0615, 0.4799], ["Mg", 0.8274, 0.0341, 0.4871], ["Zr", 0.0508, 0.7825, 0.7488], ["Zr", 0.528, 0.7718, 0.8477], ["O", 0.1732, 0.1289, 0.7407], ["Zr", 0.5032, 0.9613, 0.0696], ["O", 0.9598, 0.9386, 0.811], ["O", 0.1386, 0.9844, 0.9577], ["O", 0.5985, 0.8053, 0.0144], ["O", 0.6973, 0.3557, 0.0913], ["Zr", 0.5752, 0.018, 0.658], ["O", 0.6297, 0.9311, 0.2101], ["Zr", 0.8528, 0.2375, 0.3102], ["Mg", 0.0126, 0.084, 0.6929], ["Zr", 0.7532, 0.2862, 0.7703], ["O", 0.0152, 0.2457, 0.3925], ["O", 0.9969, 0.4651, 0.4864], ["O", 0.2499, 0.1236, 0.444], ["O", 0.7808, 0.4122, 0.3258], ["Mg", 0.1832, 0.5856, 0.4519], ["Mg", 0.6151, 0.2578, 0.5241], ["O", 0.4883, 0.503, 0.668], ["Zr", 0.5587, 0.2472, 0.2007], ["Mg", 0.4513, 0.3279, 0.7332], ["O", 0.5897, 0.121, 0.0495], ["Mg", 0.3002, 0.1431, 0.608], ["O", 0.7845, 0.61, 0.246], ["O", 0.4145, 0.7412, 0.7126], ["O", 0.1583, 0.2511, 0.9971], ["Zr", 0.3241, 0.4854, 0.2025], ["O", 0.389, 0.8817, 0.9233], ["O", 0.2594, 0.5859, 0.5984], ["O", 0.9289, 0.2837, 0.1357], ["Mg", 0.046, 0.1413, 0.0687], ["Mg", 0.1038, 0.3966, 0.0875], ["O", 0.3756, 0.8905, 0.1837], ["O", 0.7838, 0.2064, 0.47], ["Mg", 0.1066, 0.38, 0.3507], ["O", 0.3754, 0.1891, 0.8233], ["O", 0.5848, 0.7289, 0.2974], ["O", 0.3597, 0.0791, 0.02], ["O", 0.4157, 0.1501, 0.2561], ["Mg", 0.1087, 0.6372, 0.9978], ["Mg", 0.8025, 0.99, 0.2021], ["Zr", 0.5924, 0.9034, 0.3923], ["Mg", 0.4797, 0.2149, 0.9516], ["Mg", 0.0626, 0.8448, 0.4988], ["Mg", 0.3259, 0.9984, 0.3251], ["O", 0.7228, 0.3823, 0.6173], ["O", 0.7737, 0.8705, 0.4243], ["O", 0.8983, 0.0433, 0.0574], ["Zr", 0.9794, 0.8858, 0.0017], ["Mg", 0.2783, 0.1986, 0.1298], ["O", 0.7597, 0.4595, 0.8443], ["O", 0.1101, 0.7947, 0.0966], ["Mg", 0.3572, 0.2601, 0.397], ["O", 0.2722, 0.4294, 0.3996], ["O", 0.947, 0.7306, 0.9087], ["O", 0.4813, 0.5863, 0.4464], ["O", 0.1712, 0.675, 0.8365], ["Mg", 0.4037, 0.7485, 0.298], ["Zr", 0.6148, 0.536, 0.3366], ["O", 0.4933, 0.5998, 0.9012], ["O", 0.2868, 0.4131, 0.7854], ["O", 0.2272, 0.5318, 0.0733], ["Zr", 0.8483, 0.4621, 0.1387], ["O", 0.4137, 0.2799, 0.5629], ["O", 0.3872, 0.9996, 0.6777], ["Zr", 0.3181, 0.5808, 0.757], ["Zr", 0.9053, 0.5742, 0.3896], ["Zr", 0.7633, 0.7822, 0.5838], ["O", 0.2681, 0.6438, 0.2929], ["O", 0.8509, 0.8295, 0.1303], ["O", 0.7282, 0.5878, 0.0377], ["O", 0.6686, 0.6919, 0.7199]]}, "run_times": ["r²SCAN and HSE06 on the channel's crystal in our DFT code (8 atoms): 55 s on 16 vCPUs (Intel Xeon).", "melt, quench and vibrations of the glass with PET-MAD, 6 runs (113 atoms): 1,947 to 2,046 s each on 4 vCPUs (AMD EPYC).", "r²SCAN relaxation of the glass in our DFT code, 6 runs (113 atoms): 136 to 338 s each on 16 vCPUs (AMD EPYC, Intel Xeon).", "levels of the glass in our DFT code, once with HSE06 and twice with dielectric-dependent PBE0, 6 runs (113 atoms): 216 to 600 s each on 16 vCPUs (AMD EPYC, Intel Xeon).", "melt and quench of the insulator on the channel with PET-MAD, 10 runs (248 atoms): 419 to 1,731 s each on 16 vCPUs (AMD EPYC, Intel Xeon).", "r²SCAN relaxation of the stack in our DFT code, 10 runs (248 atoms): 406 to 639 s each on 16 vCPUs (Intel Xeon)."]}